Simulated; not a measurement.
{"formula": "SbNS2Cl8", "space_group": "P2_1/c", "property": "orbital make-up of the electronic states", "method": {"name": "r²SCAN+rVV10, with Löwdin's projections of the states", "program": "our DFT code", "known_error": "In our tests on 61 crystals, our DFT code and VASP agreed within 0.05 eV on a centre and 1 point on a share nine times in ten, but another choice of orbitals often changes a share by 10 to 60% of itself, and typically moves a centre by 0.1 eV, or by 0.3 for an early metal's d and 0.7 for a metal's p."}, "notes": ["Our DFT code projects the states on free atoms' orbitals, made orthogonal by Löwdin's method, and our own script averages over energy, so counts and shares are approximate.", "A shell's centre is the mean energy of the middle 80% of its filled states, over all its element's atoms, and its marks are the means around their 10% and 90% points. Its count includes its share of the bonds, so a formally empty shell has one too.", "What a shell has below the lowest energy that is counted, as in the 2s bands of N, O and F, is left out, so its count can be short.", "Energies are from the valence-band top, and states are counted down to −12 eV, or −17 for Sb 5s. A shell may have gaps between its marks, so its centre is a mean and needn't be a level. Weight in a distant band can pull a mark far out, and the centre too.", "The shares of the highest filled and the lowest empty state are means over any states that are degenerate with them. Those within 0.3 eV can differ, since a flatter band nearby can outweigh that state.", "The rest of the states lies in shells that aren't named, such as most elements' outer s, or in no orbital, as between the atoms.", "These states are calculated without spin–orbit coupling, which would split Sb 5p.", "The remaining notes are on the crystal's structure and ground state.", "In a crystal of molecules, the gap in r²SCAN+rVV10 was typically 35 to 45% narrower than by G₀W₀ in our tests."], "values": {"filled_shells": {"Sb 5s": {"electrons_per_atom": 1.3, "centre_eV": -10.31, "lower_mark_eV": -15.5, "upper_mark_eV": -8.0}, "Sb 5p": {"electrons_per_atom": 1.4, "centre_eV": -4.12, "lower_mark_eV": -4.3, "upper_mark_eV": -3.8}, "N 2p": {"electrons_per_atom": 3.2, "centre_eV": -4.45, "lower_mark_eV": -6.8, "upper_mark_eV": -1.8}, "S 3p": {"electrons_per_atom": 3.0, "centre_eV": -4.3, "lower_mark_eV": -7.6, "upper_mark_eV": -0.3}, "Cl 3p": {"electrons_per_atom": 5.3, "centre_eV": -1.79, "lower_mark_eV": -4.6, "upper_mark_eV": -0.5}}, "shares_within_0.3_eV_of_the_valence_band_top_percent": {"Cl 3p": 60, "S 3p": 39, "the rest": 1}, "shares_within_0.3_eV_of_the_conduction_band_bottom_percent": {"S 3p": 37, "Cl 3p": 27, "N 2p": 22, "Sb 5s": 10, "the rest": 4}, "shares_of_the_highest_filled_state_percent": {"Cl 3p": 60, "S 3p": 39, "the rest": 1}, "shares_of_the_lowest_empty_state_percent": {"Cl 3p": 43, "Sb 5s": 22, "S 3p": 19, "N 2p": 11, "the rest": 5}}, "structure": {"cell": {"a": 7.212, "b": 11.131, "c": 15.762, "beta": 98.3}, "sites": [["Sb", "4e", 0.2506, 0.1975, 0.3485], ["N", "4e", 0.2303, 0.7128, 0.9405], ["S", "4e", 0.2006, 0.7197, 0.5225], ["S", "4e", 0.2776, 0.7116, 0.8485], ["Cl", "4e", 0.0187, 0.1469, 0.8225], ["Cl", "4e", 0.0221, 0.0587, 0.3839], ["Cl", "4e", 0.1909, 0.1382, 0.2019], ["Cl", "4e", 0.2371, 0.541, 0.5077], ["Cl", "4e", 0.3072, 0.2401, 0.9965], ["Cl", "4e", 0.3159, 0.6205, 0.3085], ["Cl", "4e", 0.4761, 0.1581, 0.8127], ["Cl", "4e", 0.4925, 0.0516, 0.3793]], "relaxed_in": "r²SCAN+rVV10", "starting_structure": "a calculated one from the Materials Project"}, "ground_state": {"method": "r²SCAN+rVV10", "program": "our DFT code", "energy_above_hull_meV_per_atom": 39, "magnetic_order": "none"}, "run_times": {"this_property": ["Our DFT code, r²SCAN+rVV10 single point with density of states (48 atoms, 36 k-points, 160-point k-mesh for the density of states): 5.6 min on 16 vCPUs (Intel Xeon)."]}}